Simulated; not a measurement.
{"formula": "Cs2CdGe3Se8", "space_group": "P2_12_12_1", "property": "relaxed structure and ground state", "method": {"name": "PBE0", "program": "dft", "in_general": "The crystal is relaxed with density functional theory in a plane-wave PAW code, using PBE0, a hybrid functional with a quarter of exact exchange, with spin. DFT starts from a learned potential's guess (PET-MAD or PET-OMat) where that lies near the starting structure, and from the starting structure too where the guess goes far. A few collinear magnetic orders are tried wherever a moment survives, and the relaxation keeps the starting symmetry unless such an order lowers it. All this is at 0 K, for perfectly ordered crystals, without zero-point energy, spin–orbit coupling, a Hubbard U or long-range dispersion forces. Here r²SCAN relaxes each crystal first and searches its magnetic orders. PBE0 then relaxes it again on a coarser k-mesh, and its energy is corrected to the usual mesh by the change that r²SCAN shows between the two. In HSE06, where we tested it, that leaves an error of about 2 meV per atom in an insulator, and up to 20 in a metal. Where both functionals give a crystal no moments and a gap of over 0.15 eV, and r²SCAN shows that the coarser mesh displaces its structure, that is corrected in the same way.", "caveats": ["PBE0 is meant for wide gaps. In our tests, those that it put under 5 eV were 0.5 eV too wide on average, though ZnO's and AgCl's were a little too narrow."]}, "structure": {"cell": {"a": 7.835, "b": 13.736, "c": 17.97}, "sites": [["Cs", "4a", 0.2236, 0.209, 0.3475], ["Cs", "4a", 0.2457, 0.1259, 0.9451], ["Cd", "4a", 0.0208, -0.005, 0.6503], ["Ge", "4a", 0.0241, 0.5312, 0.3468], ["Ge", "4a", 0.2297, 0.5483, 0.6792], ["Ge", "4a", 0.2409, 0.549, 0.0196], ["Se", "4a", -0.0049, 0.9252, 0.2603], ["Se", "4a", 0.0074, 0.4183, 0.45], ["Se", "4a", 0.0056, 0.1166, 0.7648], ["Se", "4a", 0.0116, 0.1075, 0.5288], ["Se", "4a", 0.2076, 0.3822, 0.6396], ["Se", "4a", 0.2188, 0.1285, 0.1508], ["Se", "4a", 0.2345, 0.382, 0.0577], ["Se", "4a", 0.2372, 0.3703, 0.8462]], "relaxed_in": "PBE0", "starting_structure": "a measured one from the Crystallography Open Database", "before_relaxation": {"space_group": "P2_12_12_1", "cell": {"a": 7.705, "b": 12.682, "c": 17.821}, "sites": [["Cs", "4a", 0.2319, 0.1877, 0.3469], ["Cs", "4a", 0.2455, 0.1227, 0.9483], ["Cd", "4a", 0.0206, 0.0009, 0.6529], ["Ge", "4a", 0.0205, 0.527, 0.3455], ["Ge", "4a", 0.2355, 0.5508, 0.6759], ["Ge", "4a", 0.2397, 0.5618, 0.0166], ["Se", "4a", 0.002, 0.9136, 0.2626], ["Se", "4a", 0.0029, 0.4026, 0.4477], ["Se", "4a", 0.0079, 0.1244, 0.7716], ["Se", "4a", 0.0149, 0.1254, 0.5337], ["Se", "4a", 0.2187, 0.3691, 0.6398], ["Se", "4a", 0.2219, 0.1349, 0.1502], ["Se", "4a", 0.2316, 0.3803, 0.0514], ["Se", "4a", 0.2381, 0.3667, 0.8421]]}}, "values": {"volume_Å3_per_atom": 34.54, "density_g_per_cm3": 4.22, "formation_energy_eV_per_atom": -0.747, "band_gap_eV": 3.33, "least_direct_gap_eV": 3.33, "magnetic_order": "none"}, "measured": ["Measured at an unlisted temperature: a = 7.705 Å, b = 12.682 Å and c = 17.821 Å (Morris et al., Chemistry of Materials, 2013; COD 4001810). The relaxed volume is 11.1% larger. In the measured cell, the relaxed fractional coordinates put every atom within 0.28 Å of its measured place. One Cs atom's nearest Cs in the measured crystal lies at 4.33 Å, and in the relaxed one those two lie 4.93 Å apart. Either the calculation or the measurement may be at fault, since published coordinates are often much less sure than the cell."], "notes_on_the_results": {"notes": ["Relaxed Cs₂CdGe₃Se₈: space group P2_12_12_1, 56 atoms in the primitive cell, 34.54 Å³ per atom, 4.22 g/cm³", "Neighbours: Cs1 has 8 Se at 3.71 to 4.24 Å [2 more Se at 4.57 to 4.61 Å]. Cs2 has 9 Se at 3.70 to 4.06 Å. Cd has 4 Se (3 at 2.65 and 1 at 2.68 Å) [CdSe₄ tetrahedron, angles 100 to 116°]. Ge1, Ge2 and Ge3 have 4 Se at 2.30 to 2.42 Å [GeSe₄ tetrahedron, angles 97 to 117°]. Se1, Se2 and Se5 have 2 Ge at 2.37 to 2.42 Å (83 to 104° apart) and 2 Cs at 3.81 to 4.24 Å. Se3 and Se6 have 1 Ge at 2.30 to 2.33 Å, 1 Cd at 2.65 Å (Ge–Se–Cd 97 to 105°) and 2 Cs at 3.70 to 3.83 Å. Se4 has 1 Ge at 2.31 Å, 1 Cd at 2.68 Å (Ge–Se–Cd 97°) and 3 Cs (1 at 3.91, 1 at 4.02 and 1 at 4.05 Å). Se7 has 2 Ge at 2.39 and 2.40 Å (83° apart) and 3 Cs (1 at 3.83, 1 at 4.01 and 1 at 4.06 Å). Se8 has 1 Ge at 2.31 Å, 1 Cd at 2.65 Å (Ge–Se–Cd 104°) and 1 Cs at 3.80 Å. The shortest Ge–Ge distance is 3.17 Å and Cd–Ge 3.71 Å.", "Formation energy: −0.747 eV per atom, from bcc Cs (space group Im-3m), hcp Cd (space group P6_3/mmc), Ge (space group Fd-3m) and trigonal Se (space group P3_121).", "Magnetism: no moments.", "r²SCAN had relaxed the crystal to 33.02 Å³ per atom.", "Band gap (PBE0): 3.33 eV, direct, at Γ. On this structure r²SCAN's gap is 2.03 eV, and direct. PBE0 is meant for wide gaps. In our tests, those that it put under 5 eV were 0.5 eV too wide on average, though ZnO's and AgCl's were a little too narrow."]}, "run_times": {"this_calculation": ["The learned potential PET-MAD, first guess at the structure, which DFT may not use (56 atoms): 22 s on 4 vCPUs (AMD EPYC).", "r²SCAN single point, 4 runs (56 atoms): from 84 s (45 k-points) to 3.5 min (24 k-points) on 16 vCPUs, summing to 8.4 min.", "r²SCAN single point, 2 runs (56 atoms, 2 k-points): 57 to 61 s each on 4 vCPUs (Intel Xeon).", "r²SCAN relaxation, 3 runs (56 atoms): from 27 s (2 k-points, 6 steps) to 3.5 min (24 k-points, 7 steps) on 16 vCPUs, summing to 4.8 min.", "PBE0 relaxation (56 atoms, 2 k-points, 7 steps): 2.2 min on 32 vCPUs (AMD EPYC).", "PBE0 single point (56 atoms, 2 k-points): 71 s on 32 vCPUs (AMD EPYC).", "r²SCAN single point with band energies, 2 runs (56 atoms, 6 k-points): 99 s (bands at 20 k-points) and 2.2 min (bands at 30 k-points) on 16 vCPUs (AMD EPYC).", "PBE0 single point with band energies (56 atoms, 4 k-points, bands at 3 k-points): 4.3 min on 32 vCPUs (AMD EPYC).", "Together these used 8.8 vCPU-hours."]}}